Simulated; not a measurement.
{"formula": "RbPuGeS3", "space_group": "P2_1/m", "property": "refractive index and optical absorption", "method": {"name": "r²SCAN+rVV10 by independent particles, moved to HSE06's gap, without excitons, local fields, phonons or spin–orbit coupling", "program": "dft", "known_error": "We have no test on magnets, and in our tests on 54 other crystals with direct gaps over 1.2 eV, it missed the refractive index measured below the gap by 3% on average."}, "notes": ["Spin–orbit coupling, which is left out, splits a partly filled f shell, and may change the gap and this spectrum markedly.", "The onsets share the error of HSE06's gap. We have no test on such magnets, and in our tests on four magnetic dioxides of actinides HSE06 missed the measured gap by 0.3 eV on average.", "Coordinates of k are in the reciprocal axes of the conventional cell.", "The remaining notes are on the crystal's structure and ground state.", "A partly filled 5f shell has several states in r²SCAN, and a calculation can end in one that is up to 0.1 eV per atom above the lowest, with another gap and another ranking of the magnetic orders.", "r²SCAN puts the filled 5f levels of plutonium too high and the empty ones too low, so the real gap may be much wider than r²SCAN's.", "The ground state's two gaps alone don't show whether spin–orbit coupling has inverted the bands.", "With spin–orbit coupling a gap in r²SCAN+rVV10 is usually too narrow, unless the bands are inverted, so it needn't be nearer the real one than the gap without.", "r²SCAN+rVV10 can choose the wrong magnetic order, or give one to a crystal that really has none."], "caution": "Some of these results are doubtful; see the notes after them.", "structure": {"cell": {"a": 8.42, "b": 3.925, "c": 10.916, "beta": 107.46}, "sites": [["Rb", "2e", 0.2482, 0.25, 0.2882], ["Pu", "2e", 0.6486, 0.25, 0.155], ["Ge", "2e", 0.1289, 0.25, 0.5613], ["S", "2e", 0.0997, 0.25, 0.7643], ["S", "2e", 0.5922, 0.25, 0.8922], ["S", "2e", 0.678, 0.25, 0.4198]], "relaxed_in": "r²SCAN+rVV10", "starting_structure": "a calculated one from the Alexandria database"}, "values": {"refractive_index_at_long_wavelengths": 2.46, "electronic_permittivity": 6.1, "refractive_index_at_589_nm": 2.67, "refractive_index_at_589_nm_by_polarisation": {"at 26° from c": 2.3, "at 43° from a": 2.58, "along b": 3.13}, "birefringence_at_long_wavelengths": 0.534, "birefringence_at_589_nm": 0.832, "abbe_number": null, "onset_of_direct_absorption_at_1_per_μm_eV": 1.61, "onset_above_band_gap_eV": 0.19, "onset_of_direct_absorption_at_10_per_μm_eV": 2.86, "direct_absorption_at_589_nm_per_μm": 4.4, "efficiency_of_an_ideal_solar_cell_0.5_μm_thick_by_direct_absorption_percent": 26.6}, "ground_state": {"method": "r²SCAN+rVV10", "program": "dft", "energy_above_hull_meV_per_atom": 84, "magnetic_order": "ferromagnetic", "kind_of_order_is_decided_in_this_method": false}, "notes_on_the_results": {"notes": ["Every transition is moved up by 0.86 eV, which makes the least direct gap 1.49 eV, as in HSE06. The band gap in HSE06 is 1.42 eV, and without a phonon or the flip of a spin nothing is absorbed between the two.", "The transition across r²SCAN+rVV10's least direct gap, at the zone-boundary point k = (0, 0, 0.5), is weak: its Kane energy 2|p|²/m is 0.05 eV, as a mean over polarisations. The first transition at that point whose mean Kane energy is 1 eV or more lies 2.38 eV higher.", "Some polarisation reaches 1 per μm at 1.56 eV, and at 2.35 eV all of them do, a spread of 0.79 eV. The first polarisation lies along b and the last at 29° from a, 90° apart.", "Up to 8 eV, the mean ε₂, smoothed by 0.1 eV, has peaks of 1.8 at 1.9 eV, 5.7 at 3.4 eV and 6.1 at 5.0 eV.", "Light of 589 nm lies above the direct gap, so the index there is the real part of a complex one, which we haven't tested and which can change fast with the wavelength. The mean index rises by 0.1399 from 656 to 486 nm, for an Abbe number of 12.0, which doesn't count, since the crystal absorbs at or near those wavelengths.", "The mean indices, the absorption, its onsets and the efficiency are from n and k averaged over the three principal polarisations, whose permittivities are the eigenvalues of the complex tensor. The electronic permittivity is the mean of those eigenvalues in the static limit, and so needn't be the mean index squared. At 589 nm the three polarisations have indices of 2.30, 2.58 and 3.13, and coefficients 4πk/λ of 0.72, 4.3 and 8.2 per μm. The onsets that are given for single polarisations are for linear ones, which needn't be these. Where the polarisations differ much, a real film or powder can be far from their mean, depending on its grains' size and orientation.", "Sunlight (AM1.5G) offers 32.1 mA/cm² above the band gap of 1.42 eV, of which a film 500 nm thick on a mirror, with no reflection at its front, absorbs 25.9 by direct transitions. With only the radiative loss of a perfect absorber with that gap, a film's efficiency would be 26.6%. That is as uncertain as the absorption near the edge.", "The shift exceeds the gap that it corrects, so the strength of the absorption near the edge is uncertain. Where that absorption is strong, the index is uncertain too, even at long wavelengths. In a magnet one shift for all transitions is crude, and those within an ion's own shell, which colour many such crystals, are missing. With Pu, spin–orbit coupling could lower the edge by anything from almost nothing to about 1.2 eV, and no value from this spectrum is corrected for that. If p, d or f levels of Pu form a band edge, spin–orbit coupling mixes them, which can brighten a weak or forbidden transition, though not one that parity forbids, and can shrink the spread between polarisations. r²SCAN+rVV10 misplaces the f levels of Pu, so the transitions from or to them are unreliable.", "The remaining notes are on the crystal's structure and ground state.", "The ground state's moments on plutonium are the spins alone, without the orbital moments that spin–orbit coupling brings. The real moments on plutonium, and their order, may be quite different, or they may vanish.", "The magnetic order is undecided, since the lowest states are too close to rank with confidence.", "A run with spin–orbit coupling can settle in several states, so it was started both afresh and from the saved density of a run without the coupling. The start from the density gives the values with the coupling, since it ended 28 meV per Pu atom below the fresh start, which had a gap of 0.29 eV. These starts can't rule out a still lower state. Each run that read the density was on the DFT code, and its time includes a repeat of the run that saved it."]}, "run_times": {"this_property": ["HSE06 single point with band energies, 2 runs (12 atoms, 30 k-points, bands at 11 k-points, spin-polarised): 5.5 to 7.1 min each on 16 vCPUs (AMD EPYC).", "PBEsol+U single point, 3 runs (12 atoms, 8 k-points, spin-polarised): 23 s to 1.7 min each on 4 vCPUs (Intel Xeon), summing to 2.9 min.", "PBEsol+U search for the lowest filling of the orbitals (12 atoms, 8 k-points, spin-polarised, light settings): 3.2 min on 4 vCPUs (Intel Xeon).", "r²SCAN+rVV10 single point with independent-particle optics, 2 runs (12 atoms, 120 k-points, spin-polarised): 1.7 min (1 k-point for the optics, 44 empty bands) and 28 min (86 empty bands, k·p interpolation between the k-points) on 16 vCPUs (Intel Xeon).", "Together these used 12 vCPU-hours."]}}